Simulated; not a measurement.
{"formula": "RuV3S6", "space_group": "P6_322", "property": "band gap", "method": {"name": "HSE06, without phonons or spin–orbit coupling", "program": "The DFT code, with its own PAW data", "known_error": "In our tests on 44 magnetic insulators of 3d metals, HSE06 missed the measured gap, mostly an edge of absorption, by 0.7 eV on average, and was usually too wide."}, "notes": ["HSE06 can open a false gap in a magnetic chalcogenide, pnictide or intermetallic compound of V, Cr, Fe, Co or Ni that is really a metal, or make a real gap far too wide: in one of our tests three times the measured one.", "The remaining notes are on the crystal's structure and ground state.", "Without a U, r²SCAN can turn an insulating sulfide or selenide with moments into a metal, as r²SCAN did GaV₄S₈ in our tests, though most such metals had no gap in HSE06 either.", "r²SCAN can give a metal moments that are too large, or that the real one lacks, and can choose the wrong order."], "caution": "The crystal's structure or ground state is in some doubt; see the notes after the results.", "structure": {"cell": {"a": 5.585, "c": 11.707}, "sites": [["Ru", "2c", "1/3", "2/3", 0.25], ["V", "2a", 0, 0, 0], ["V", "4f", "1/3", "2/3", 0.5018], ["S", "12i", 0.0028, 0.3355, 0.3757]], "relaxed_in": "r²SCAN", "starting_structure": "a guess, made by putting other elements into a known structure and scaling its cell"}, "values": {"band_gap_eV": 0.41, "gap_type": null, "least_direct_gap_eV": null}, "ground_state": {"method": "r²SCAN", "program": "dft", "energy_above_hull_meV_per_atom": 118, "band_gap_eV": 0.0, "magnetic_order": "antiferromagnetic", "kind_of_order_is_decided_in_this_method": false}, "notes_on_the_results": {"notes": ["The band edges were sought over the whole zone, but the least direct gap wasn't.", "HSE06's state is the lowest that the DFT code found in a search among other orbitals, spin states and valences, in the ground state's cell and magnetic order.", "It lies 1.1 meV per atom below the state that HSE06 reaches without a search, which has no gap.", "So the result hangs on a very small difference in energy.", "Its electrons have less symmetry than the structure, which wasn't relaxed in that state.", "A distortion would probably widen the gap.", "The search can miss a lower state, and doesn't try orders of the charges or orbitals that need a larger cell.", "The gap is from a k-mesh of 75 points, and is 2% wider on one of 196.", "The remaining notes are on the crystal's structure and ground state.", "The magnetic order is undecided, since the lowest states are too close to rank with confidence.", "In its magnetic order, a distortion shifts atoms by up to 0.02 Å, which is averaged out in the structure that is given."]}, "run_times": {"this_property": ["HSE06 single point (20 atoms, 75 k-points, spin-polarised): 79 s on 16 vCPUs (Intel Xeon).", "HSE06 search for a lower state of the electrons (20 atoms, 75 k-points, spin-polarised): 14 min on 16 vCPUs (Intel Xeon).", "HSE06 single point with a search for the band edges (20 atoms, 75 k-points, spin-polarised): 2.4 min on 16 vCPUs (Intel Xeon).", "HSE06 single point with a search for the band edges, on a denser k-mesh (20 atoms, 196 k-points, spin-polarised): 8.3 min on 16 vCPUs (Intel Xeon).", "Together these used 6.8 vCPU-hours."]}}